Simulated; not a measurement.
{"series": "Se on P's site in different crystals", "what_changes": "the host, in order of its band gap", "about": "These values are gathered from the members' own records, and the series may have further members that aren't given here. A pair of members is compared in the methods that have both. The methods disagree on it if two put it in opposite orders, each by more than any stated margin, and it's otherwise too close to tell if one is within that margin. Signs are counted likewise. A percentage is null where the mean size is within the margin. Agreement between methods doesn't show that they're right.", "quantities": [{"quantity": "the donor level, at which it stops being positive, in eV below the conduction-band bottom", "methods_and_checks": ["Each member is one guest atom in a supercell at one k-point, corrected for the cell's size, and usually by a larger cell in r²SCAN, which in narrow gaps has four. With VASP its structures were searched for in PBEsol and relaxed in r²SCAN, with rVV10 where that is named. The hybrids HSE06 and DD-RSH-CAM, in our DFT code, start mainly from those and from each other's, and r²SCAN's levels are set against HSE06's band edges, so the three aren't independent. Spin–orbit coupling is left out. Where an element has several sites, members may be on different ones. A value that isn't settled is left out, and the members' own records have further doubts. On 104 measured levels r²SCAN was 14% of the gap off on average, which passed our mark. It missed on 3d metals on a site and in Ge. On 105 measured levels HSE06 was 13% of the gap off on average, which passed our mark. It missed on 3d metals on a site, on interstitials and in Ge. On 98 measured levels DD-RSH-CAM was 16% of the gap off on average, which passed our mark. It missed on 3d metals on a site, on interstitials, in Ge, on single acceptors, on interstitial hydrogen and on 3d metals. The tests of the method as it's run here weren't blind: the calculation, and our rules for which values count, were refined after results on those cases had been seen, though nothing was fitted to them. In earlier blind tests against measurement, all three passed our mark on hydrogen and missed it on single donors, and r²SCAN passed it on 3d metals and missed it on single acceptors. A level in the gap is never negative, so the tally of signs says nothing here."], "members": [{"member": "In4AsP3 (P-43m)", "note": "A hydrogen-like model gives it in each method.", "r²SCAN+rVV10": 0.01, "HSE06": 0.0, "DD-RSH-CAM": 0.0}, {"member": "InP (F-43m)", "note": "A hydrogen-like model gives it in each method.", "r²SCAN+rVV10": 0.01, "HSE06": 0.0, "DD-RSH-CAM": 0.0}, {"member": "BP (F-43m)", "note": "A hydrogen-like model gives it in r²SCAN and HSE06. It isn't settled in DD-RSH-CAM.", "r²SCAN": 0.06, "HSE06": 0.06}, {"member": "GaP (F-43m)", "note": "A hydrogen-like model gives it in r²SCAN. A spread carrier makes it less sure in HSE06 and DD-RSH-CAM.", "r²SCAN": 0.03, "HSE06": 0.06, "DD-RSH-CAM": 0.12}, {"member": "Ga3AlP4 (P-43m)", "note": "A hydrogen-like model gives it in r²SCAN and DD-RSH-CAM. A spread carrier makes it less sure in HSE06.", "r²SCAN": 0.04, "HSE06": 0.14, "DD-RSH-CAM": 0.04}, {"member": "InAlP2 (P-4m2)", "note": "A hydrogen-like model gives it in each method.", "r²SCAN": 0.05, "HSE06": 0.05, "DD-RSH-CAM": 0.05}, {"member": "AlP (F-43m)", "note": "A hydrogen-like model gives it in each method.", "r²SCAN": 0.05, "HSE06": 0.05, "DD-RSH-CAM": 0.05}, {"member": "GaAl3P4 (P-43m)", "note": "A hydrogen-like model gives it in each method.", "r²SCAN": 0.15, "HSE06": 0.15, "DD-RSH-CAM": 0.15}, {"member": "InAl3P4 (P-43m)", "note": "A hydrogen-like model gives it in each method.", "r²SCAN": 0.08, "HSE06": 0.08, "DD-RSH-CAM": 0.08}], "agreement": {"margin": 0.05, "all methods": {"on_each_member's_sign": {"agree": 3, "disagree": 0, "too_close_to_tell": 6}, "on_each_pair's_order": {"agree": 10, "disagree": 1, "too_close_to_tell": 23}}, "DD-RSH-CAM against HSE06": {"on_each_member's_sign": {"agree": 3, "disagree": 0, "too_close_to_tell": 5}, "on_each_pair's_order": {"agree": 9, "disagree": 1, "too_close_to_tell": 18}, "mean_difference": -0.005, "mean_absolute_difference_as_percent_of_the_mean_size": 30.2, "mean_absolute_difference_in_changes_between_members_as_percent_of_their_mean_size": 60.5}, "r²SCAN against HSE06": {"on_each_member's_sign": {"agree": 3, "disagree": 0, "too_close_to_tell": 4}, "on_each_pair's_order": {"agree": 5, "disagree": 0, "too_close_to_tell": 16}, "mean_difference": -0.0186, "mean_absolute_difference_as_percent_of_the_mean_size": 22.0, "mean_absolute_difference_in_changes_between_members_as_percent_of_their_mean_size": null}, "r²SCAN+rVV10 against HSE06": {"on_each_member's_sign": {"agree": 0, "disagree": 0, "too_close_to_tell": 2}, "on_each_pair's_order": {"agree": 0, "disagree": 0, "too_close_to_tell": 1}, "mean_difference": 0.01, "mean_absolute_difference_as_percent_of_the_mean_size": null, "mean_absolute_difference_in_changes_between_members_as_percent_of_their_mean_size": null}}}, {"quantity": "formation energy from the elements at 0 K, with the Fermi level in mid-gap, in eV", "methods_and_checks": ["The guest comes from its element at 0 K, and any atom that it replaces returns to its own, so no compound limits their chemical potentials. The Fermi level is in the middle of HSE06's gap, and each method has its own lowest charge there. The elements have r²SCAN's structures and magnetic orders in each method, but for weak moments and moves worth under 0.05 eV, and any change that r²SCAN found in a larger supercell is added in each. Unless it's noted otherwise, the r²SCAN and rev-vdW-DF2 values are VASP's, shifted by our DFT code's difference from it on single points in r²SCAN. The HSE06 value comes from the same code and supercells as its levels, with no dispersion forces. The rev-vdW-DF2 value comes from single points in VASP on r²SCAN's structures and spins, at each charge within 0.5 eV of the lowest in r²SCAN. HSE06's and rev-vdW-DF2's formation energies haven't been checked against measurements."], "members": [{"member": "In4AsP3 (P-43m)", "r²SCAN+rVV10": -0.76, "HSE06": -0.77, "rev-vdW-DF2": -0.63}, {"member": "InP (F-43m)", "r²SCAN+rVV10": -0.69, "HSE06": -0.69, "rev-vdW-DF2": -0.55}, {"member": "BP (F-43m)", "r²SCAN": 1.85, "HSE06": 1.83, "rev-vdW-DF2": 1.91}, {"member": "GaP (F-43m)", "r²SCAN": 0.17, "HSE06": 0.13, "rev-vdW-DF2": 0.25}, {"member": "Ga3AlP4 (P-43m)", "r²SCAN": 0.0, "HSE06": -0.03, "rev-vdW-DF2": 0.1}, {"member": "InAlP2 (P-4m2)", "r²SCAN": -0.29, "HSE06": -0.29, "rev-vdW-DF2": -0.16}, {"member": "AlP (F-43m)", "r²SCAN": -0.45, "HSE06": -0.45, "rev-vdW-DF2": -0.33}, {"member": "GaAl3P4 (P-43m)", "r²SCAN": -0.3, "HSE06": -0.31, "rev-vdW-DF2": -0.19}, {"member": "InAl3P4 (P-43m)", "r²SCAN": -0.35, "HSE06": -0.34, "rev-vdW-DF2": -0.23}], "agreement": {"margin": 0.1, "all methods": {"on_each_member's_sign": {"agree": 8, "disagree": 0, "too_close_to_tell": 1}, "on_each_pair's_order": {"agree": 31, "disagree": 0, "too_close_to_tell": 5}}, "rev-vdW-DF2 against HSE06": {"on_each_member's_sign": {"agree": 8, "disagree": 0, "too_close_to_tell": 1}, "on_each_pair's_order": {"agree": 31, "disagree": 0, "too_close_to_tell": 5}, "mean_difference": 0.121, "mean_absolute_difference_as_percent_of_the_mean_size": 22.5, "mean_absolute_difference_in_changes_between_members_as_percent_of_their_mean_size": 2.6}, "r²SCAN against HSE06": {"on_each_member's_sign": {"agree": 6, "disagree": 0, "too_close_to_tell": 1}, "on_each_pair's_order": {"agree": 17, "disagree": 0, "too_close_to_tell": 4}, "mean_difference": 0.0129, "mean_absolute_difference_as_percent_of_the_mean_size": 3.3, "mean_absolute_difference_in_changes_between_members_as_percent_of_their_mean_size": 2.9}, "r²SCAN+rVV10 against HSE06": {"on_each_member's_sign": {"agree": 2, "disagree": 0}, "on_each_pair's_order": {"agree": 0, "disagree": 0, "too_close_to_tell": 1}, "mean_difference": 0.005, "mean_absolute_difference_as_percent_of_the_mean_size": 0.7, "mean_absolute_difference_in_changes_between_members_as_percent_of_their_mean_size": null}}}]}